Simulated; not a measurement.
{"formula": "CuNiS2", "space_group": "Pmn2_1", "property": "plasma frequency and Fermi velocity", "method": {"name": "r²SCAN", "program": "The DFT code and BoltzTraP2 26.3.1", "known_error": "In our tests on 28 metals, its plasma frequencies missed the measured ones by 13% in the median and were mostly too high, most of all in the magnets Fe and FeSn, at 1.7 and 2.6 times the measured."}, "notes": ["BoltzTraP2 interpolated the bands from 288 irreducible k-points. The sums over the Fermi surface are at 300 K, without spin–orbit coupling. The plasma frequency is Drude's, unscreened. All electrons are taken to have one mean free path λ, which isn't calculated. Correlations that make electrons heavier are left out."], "values": {"plasma_frequency_eV": 2.47, "rms_fermi_velocity_1e5_m_per_s": 3.06, "resistivity_times_mean_free_path_1e-16_ohm_m2": 25.5, "lowest_plasma_frequency_eV": 1.66, "highest_plasma_frequency_eV": 3.43, "resistivity_times_mean_free_path_along_best_axis_1e-16_ohm_m2": 13.4, "resistivity_times_mean_free_path_along_worst_axis_1e-16_ohm_m2": 54.0}, "structure": {"cell": {"a": 3.312, "b": 6.245, "c": 5.867}, "sites": [["Cu", "2a", 0, 0.1004, 0], ["Ni", "2a", 0, 0.6712, 0.0454], ["S", "2a", 0, 0.1381, 0.3777], ["S", "2a", 0, 0.3993, 0.789]], "relaxed_in": "r²SCAN", "starting_structure": "a calculated one from the Alexandria database"}, "ground_state": {"method": "r²SCAN", "program": "dft", "energy_above_hull_meV_per_atom": 15, "magnetic_order": "none"}, "notes_on_the_results": {"notes": ["The plasma frequency is 3.43 eV along a, 1.93 along c and 1.66 along b, with a root mean square of 2.47. On their own k-mesh, these sums have 0.38 states per eV and atom at the Fermi level.", "The resistivity times λ is 13.4 × 10⁻¹⁶ Ω m² along a, 41.0 along c and 54.0 along b, with a harmonic mean of 25.5."]}, "run_times": {"this_property": ["r²SCAN single point with band energies (8 atoms, 360 k-points, bands at 117 k-points): 25 s on 4 vCPUs (AMD EPYC).", "r²SCAN single point with band energies, 2 runs (8 atoms, 360 k-points): 9 s (bands at 288 k-points) and 15 s (bands at 320 k-points) on 16 vCPUs (AMD EPYC).", "BoltzTraP2, band interpolation and Boltzmann transport, 2 runs (8 atoms, 4 bands): 3 s (117 irreducible k-points) and 3 s (288 irreducible k-points) on 4 vCPUs (AMD EPYC).", "Together these used 8.5 vCPU-minutes."]}}